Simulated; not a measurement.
{"material": "amorphous Ge₆₀Ta₄₀ oxide", "nominal_atomic_percent": {"Ge": 18.75, "O": 68.75, "Ta": 12.5}, "how_its_cells_were_made": "The learned potential PET-MAD-S 1.6 cooled 6 melts of about 96 atoms (starting temperature 3800 to 4400 K) at 85 to 97 K/ps, with its pressure corrected to DFT's, to 45% of their starting temperature, and then to 300 K in a few ps. VASP, in r²SCAN+rVV10 without spin, then relaxed each glass's atoms and volume at 0 K. Springs kept the hot anions from pairing. So fast a quench leaves more disorder than a real glass has, and the composition may really crystallise or unmix.", "cell": "Number 5 of 6. One cell's values scatter about the glass's.", "atoms_in_the_cell": {"Ge": 18, "O": 66, "Ta": 12}, "structure": {"method": "A learned potential's quench, last relaxed in r²SCAN+rVV10 by our DFT code.", "cubic_cell_side_angstrom": 11.228, "positions_angstrom": {"Ge": [[8.96, 11.21, 2.92], [9.18, 9.73, 5.73], [6.63, 8.72, 4.1], [6.96, 6.93, 1.75], [0.56, 1.34, 6.3], [10.69, 0.38, 0.51], [4.14, 7.39, 3.12], [2.98, 1.77, 8.18], [2.83, 0.77, 3.06], [4.64, 0.72, 5.73], [7.23, 2.24, 4.35], [3.27, 7.38, 9.41], [8.86, 1.5, 7.1], [0.61, 3.31, 0.79], [0.78, 8.05, 5.7], [10.95, 5.08, 9.38], [6.53, 7.57, 9.84], [0.82, 2.96, 3.78]], "O": [[5.53, 5.16, 5.23], [0.38, 1.41, 4.57], [4.57, 5.22, 8.99], [7.67, 7.64, 3.17], [5.23, 6.8, 1.92], [0.94, 4.65, 8.19], [7.39, 0.65, 3.49], [7.43, 9.01, 9.32], [0.43, 1.72, 0.01], [0.82, 7.67, 1.02], [5.83, 9.78, 2.98], [9.26, 0.05, 10.71], [3.44, 2.89, 9.38], [2.64, 6.1, 10.42], [9.42, 4.67, 8.64], [1.95, 2.15, 2.54], [4.25, 0.51, 2.06], [10.02, 1.0, 2.04], [7.96, 2.28, 8.36], [7.52, 9.19, 5.48], [9.77, 10.43, 4.2], [1.87, 2.43, 6.92], [6.5, 4.4, 7.53], [7.19, 6.04, 9.48], [2.33, 3.68, 4.56], [2.09, 8.64, 9.85], [8.47, 2.18, 5.53], [1.75, 10.67, 2.96], [7.55, 5.36, 1.44], [4.99, 3.73, 2.79], [3.08, 8.47, 2.34], [2.23, 3.82, 0.46], [5.08, 10.27, 5.78], [5.02, 4.35, 0.39], [5.64, 7.38, 7.0], [3.35, 7.06, 7.67], [8.88, 10.96, 6.96], [9.52, 8.57, 11.15], [6.25, 10.56, 0.06], [0.26, 10.07, 0.89], [3.44, 4.67, 6.42], [3.2, 0.88, 4.77], [10.88, 4.34, 10.94], [11.21, 3.7, 2.4], [4.84, 7.94, 9.97], [7.35, 3.57, 10.77], [6.58, 1.79, 1.28], [4.44, 1.32, 7.35], [10.53, 1.92, 7.36], [1.04, 8.47, 7.39], [0.55, 8.24, 3.89], [1.02, 6.29, 5.8], [5.6, 2.05, 5.0], [0.91, 10.92, 6.69], [2.12, 0.53, 8.98], [0.03, 9.94, 9.51], [11.03, 6.81, 9.6], [3.31, 5.95, 3.64], [2.66, 8.42, 5.39], [7.07, 7.96, 0.33], [10.21, 8.39, 5.98], [0.07, 3.84, 5.27], [5.1, 7.89, 4.54], [3.45, 9.7, 7.83], [8.08, 10.25, 1.72], [7.52, 3.43, 3.15]], "Ta": [[4.14, 4.39, 4.28], [3.57, 4.41, 10.49], [4.15, 8.65, 6.48], [5.04, 5.58, 7.18], [8.09, 9.81, 10.93], [1.52, 10.02, 8.33], [1.42, 4.58, 6.33], [7.67, 4.12, 9.03], [6.54, 3.7, 1.41], [0.1, 8.34, 10.63], [6.06, 0.03, 1.76], [1.27, 8.97, 2.38]]}}, "density": {"method": "The volume that VASP's r²SCAN+rVV10 gave after the learned potential's quench.", "known_error": "It was 4% from the measured density (root mean square) in 45 oxide glasses and dense films.", "g_per_cm3": 5.32}, "thermal_conductivity": {"method": "Calculated by the harmonic theory of Allen and Feldman, in r²SCAN+rVV10 without spin, by our plane-wave PAW DFT code. That relaxed the cell's atoms again at its volume, to 0.003 eV/Å, and found its force constants by perturbation theory, at 500 eV and Γ. They were interpolated to 4×4×4 wavevectors, with the long-ranged forces of the Born charges. A mode's diffusivity sums its couplings to the others by the heat flux, and we gave that sum's delta function a Gaussian's standard deviation of 1.2 meV, which is four spacings of the lower half of the modes. The modes have Bose–Einstein statistics, and the structure is frozen at every temperature. Anharmonicity, the long free paths of sound waves, any electrons' heat and a film's interfaces are left out.", "known_error": "It usually reads low, and it failed its check on films. For about 55 bulk oxide glasses at room temperature, it gave a median 0.8 of the measured value, and 0.65 to 1.1 for eight in ten. About a quarter of those were measured as diffusivities, which we multiplied by our own heat capacities. For 19 oxide and nitride films the median was 0.8 too, but that range was 0.5 to 1.6, and it predicted the changes between one laboratory's films no better than assuming none. In–Zn and In–Ga–Zn oxides read 0.45 to 0.75, and no oxide of Hf or Zr could be checked. Other temperatures are nearly unchecked, and the cold values can be much lower still, as Si₃N₄'s was at 100 K.", "at_300_k_w_per_m_k": 0.562, "along_x_y_and_z_at_300_k_w_per_m_k": [0.525, 0.593, 0.567], "by_temperature_w_per_m_k": {"100 K": 0.321, "150 K": 0.418, "200 K": 0.482, "250 K": 0.528, "300 K": 0.562, "400 K": 0.608, "500 K": 0.636, "600 K": 0.653}}, "dielectric_response": {"method": "Perturbation theory in r²SCAN+rVV10 by our DFT code, on a shifted 2×2×2 mesh, with the ions' part from the harmonic modes at Γ. One soft mode can dominate that part in a cell.", "known_error": "These weren't themselves checked against measurements. In 356 oxide cells both constants were a median 2% above those of a method in VASP, whose static constant erred by about 25% against measured oxides. That one was 1.6 to 1.8 times too high for five of nine films with much La or Zr, and only 0.4 to 0.6 of the four highest measured constants, those of Nb₂O₅, SrTa₂O₆, LaLuO₃ and a bismuth borate.", "electronic_dielectric_constant": 3.3, "static_dielectric_constant": 9.69, "mean_born_charges_e": {"Ge": 3.65, "O": -2.02, "Ta": 5.62}}, "run_times": ["r²SCAN+rVV10 relaxation, perturbation theory with a field and Allen–Feldman sums in our DFT code (96 atoms): 619 s on 16 vCPUs (AMD EPYC)."]}